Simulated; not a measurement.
{"series": "Ions by the loss of SH from MMe(SH), in the gas", "what_changes": "the central atom, M", "about": "These values are gathered from the members' own records, and the series may have further members that aren't given here. A pair of members is compared in the methods that have both. The methods disagree on it if two put it in opposite orders, each by more than any stated margin, and it's otherwise too close to tell if one is within that margin. Signs are counted likewise. A percentage is null where the mean size is within the margin. Agreement between methods doesn't show that they're right.", "quantities": [{"quantity": "the threshold at 0 K of dissociative attachment, with the electron on what is lost, in eV", "methods_and_checks": ["A threshold is the least energy that an electron has to bring for the parts at rest, with no barrier or resonance calculated, and a negative one means that the step gives out energy. Single points in PySCF, in a triple-zeta basis with diffuse functions (quadruple zeta for CCSD(T)), on ωB97X-D3(BJ) structures, with a shared spin–orbit shift and, unless the value is vertical, zero-point energy. A member may never have been made. Each ion has the lowest form that any start reached. Other isomers weren't searched for, and may lie lower. Thresholds of attachment aren't checked against measurements."], "members": [{"member": "e⁻ + ZnMe(SH) → ZnMe + SH⁻", "ωB97M-V": 1.46, "PBE0-D3(BJ)": 1.46, "r²SCAN-D4": 1.44, "B2GP-PLYP-D3(BJ)": 1.47, "CCSD(T)": 1.53}, {"member": "e⁻ + AlMe(SH) → AlMe + SH⁻", "ωB97M-V": 0.17, "PBE0-D3(BJ)": 0.52, "r²SCAN-D4": 0.64, "B2GP-PLYP-D3(BJ)": 0.4, "CCSD(T)": 0.26}, {"member": "e⁻ + GaMe(SH) → GaMe + SH⁻", "ωB97M-V": -0.29, "PBE0-D3(BJ)": -0.05, "r²SCAN-D4": 0.03, "B2GP-PLYP-D3(BJ)": -0.13, "CCSD(T)": -0.27}, {"member": "e⁻ + InMe(SH) → InMe + SH⁻", "ωB97M-V": -0.44, "PBE0-D3(BJ)": -0.28, "r²SCAN-D4": -0.22, "B2GP-PLYP-D3(BJ)": -0.39, "CCSD(T)": -0.49}, {"member": "e⁻ + SiMe(SH) → SiMe + SH⁻", "ωB97M-V": 1.59, "PBE0-D3(BJ)": 1.58, "r²SCAN-D4": 1.54, "B2GP-PLYP-D3(BJ)": 1.57, "CCSD(T)": 1.52}, {"member": "e⁻ + SeMe(SH) → SeMe + SH⁻", "ωB97M-V": 0.1, "PBE0-D3(BJ)": 0.24, "r²SCAN-D4": 0.17, "B2GP-PLYP-D3(BJ)": 0.16, "CCSD(T)": 0.12}, {"member": "e⁻ + TeMe(SH) → TeMe + SH⁻", "ωB97M-V": -0.09, "PBE0-D3(BJ)": 0.06, "r²SCAN-D4": -0.03, "B2GP-PLYP-D3(BJ)": -0.02, "CCSD(T)": -0.08}], "agreement": {"margin": 0.05, "all methods": {"on_each_member's_sign": {"agree": 5, "disagree": 1, "too_close_to_tell": 1}, "on_each_pair's_order": {"agree": 19, "disagree": 1, "too_close_to_tell": 1}}, "PBE0-D3(BJ) against ωB97M-V": {"on_each_member's_sign": {"agree": 5, "disagree": 1, "too_close_to_tell": 1}, "on_each_pair's_order": {"agree": 21, "disagree": 0}, "mean_difference": 0.147, "mean_absolute_difference_as_percent_of_the_mean_size": 25.4, "mean_absolute_difference_in_changes_between_members_as_percent_of_their_mean_size": 16.0}, "r²SCAN-D4 against ωB97M-V": {"on_each_member's_sign": {"agree": 5, "disagree": 0, "too_close_to_tell": 2}, "on_each_pair's_order": {"agree": 20, "disagree": 1}, "mean_difference": 0.153, "mean_absolute_difference_as_percent_of_the_mean_size": 29.2, "mean_absolute_difference_in_changes_between_members_as_percent_of_their_mean_size": 24.4}, "B2GP-PLYP-D3(BJ) against ωB97M-V": {"on_each_member's_sign": {"agree": 6, "disagree": 0, "too_close_to_tell": 1}, "on_each_pair's_order": {"agree": 21, "disagree": 0}, "mean_difference": 0.08, "mean_absolute_difference_as_percent_of_the_mean_size": 14.5, "mean_absolute_difference_in_changes_between_members_as_percent_of_their_mean_size": 10.9}, "CCSD(T) against ωB97M-V": {"on_each_member's_sign": {"agree": 7, "disagree": 0}, "on_each_pair's_order": {"agree": 20, "disagree": 0, "too_close_to_tell": 1}, "mean_difference": 0.0129, "mean_absolute_difference_as_percent_of_the_mean_size": 8.0, "mean_absolute_difference_in_changes_between_members_as_percent_of_their_mean_size": 7.4}}}, {"quantity": "the threshold at 0 K of dissociative ionisation, in eV", "methods_and_checks": ["A threshold is the least energy that an electron has to bring for the parts at rest, with no barrier or resonance calculated, and a negative one means that the step gives out energy. Single points in PySCF, in a triple-zeta basis with diffuse functions (quadruple zeta for CCSD(T)), on ωB97X-D3(BJ) structures, with a shared spin–orbit shift and, unless the value is vertical, zero-point energy. A member may never have been made. Each ion has the lowest form that any start reached. Other isomers weren't searched for, and may lie lower. The check that follows covers only the members that are marked as within it. On 16 measured thresholds of dissociative ionisation (of halomethanes, three hydrides and three carbonyls), ωB97M-V is off by a mean of 0.25 eV (2.1%), which passes the limit of 3% that was set beforehand, as do its trends."], "members": [{"member": "e⁻ + ZnMe(SH) → ZnMe⁺ + SH + 2 e⁻", "ωB97M-V": 10.97, "PBE0-D3(BJ)": 10.95, "r²SCAN-D4": 11.09, "B2GP-PLYP-D3(BJ)": 10.88, "CCSD(T)": 11.01}, {"member": "e⁻ + AlMe(SH) → AlMe⁺ + SH + 2 e⁻", "ωB97M-V": 10.17, "PBE0-D3(BJ)": 10.35, "r²SCAN-D4": 10.41, "B2GP-PLYP-D3(BJ)": 10.25, "CCSD(T)": 10.36}, {"member": "e⁻ + GaMe(SH) → GaMe⁺ + SH + 2 e⁻", "ωB97M-V": 9.8, "PBE0-D3(BJ)": 9.86, "r²SCAN-D4": 9.96, "B2GP-PLYP-D3(BJ)": 9.81, "CCSD(T)": 9.87}, {"member": "e⁻ + InMe(SH) → InMe⁺ + SH + 2 e⁻", "ωB97M-V": 9.23, "PBE0-D3(BJ)": 9.2, "r²SCAN-D4": 9.24, "B2GP-PLYP-D3(BJ)": 9.11, "CCSD(T)": 9.18}, {"member": "e⁻ + SiMe(SH) → SiMe⁺ + SH + 2 e⁻", "ωB97M-V": 10.64, "PBE0-D3(BJ)": 10.87, "r²SCAN-D4": 10.92, "B2GP-PLYP-D3(BJ)": 10.7, "CCSD(T)": 10.78}, {"member": "e⁻ + SeMe(SH) → SeMe⁺ + SH + 2 e⁻", "ωB97M-V": 11.21, "PBE0-D3(BJ)": 11.24, "r²SCAN-D4": 11.19, "B2GP-PLYP-D3(BJ)": 11.15, "CCSD(T)": 11.22}, {"member": "e⁻ + TeMe(SH) → TeMe⁺ + SH + 2 e⁻", "ωB97M-V": 10.54, "PBE0-D3(BJ)": 10.57, "r²SCAN-D4": 10.49, "B2GP-PLYP-D3(BJ)": 10.46, "CCSD(T)": 10.5}], "agreement": {"margin": 0.05, "all methods": {"on_each_member's_sign": {"agree": 7, "disagree": 0}, "on_each_pair's_order": {"agree": 21, "disagree": 0}}, "PBE0-D3(BJ) against ωB97M-V": {"on_each_member's_sign": {"agree": 7, "disagree": 0}, "on_each_pair's_order": {"agree": 21, "disagree": 0}, "mean_difference": 0.0686, "mean_absolute_difference_as_percent_of_the_mean_size": 0.8, "mean_absolute_difference_in_changes_between_members_as_percent_of_their_mean_size": 13.8}, "r²SCAN-D4 against ωB97M-V": {"on_each_member's_sign": {"agree": 7, "disagree": 0}, "on_each_pair's_order": {"agree": 21, "disagree": 0}, "mean_difference": 0.106, "mean_absolute_difference_as_percent_of_the_mean_size": 1.2, "mean_absolute_difference_in_changes_between_members_as_percent_of_their_mean_size": 19.0}, "B2GP-PLYP-D3(BJ) against ωB97M-V": {"on_each_member's_sign": {"agree": 7, "disagree": 0}, "on_each_pair's_order": {"agree": 21, "disagree": 0}, "mean_difference": -0.0286, "mean_absolute_difference_as_percent_of_the_mean_size": 0.7, "mean_absolute_difference_in_changes_between_members_as_percent_of_their_mean_size": 11.3}, "CCSD(T) against ωB97M-V": {"on_each_member's_sign": {"agree": 7, "disagree": 0}, "on_each_pair's_order": {"agree": 21, "disagree": 0}, "mean_difference": 0.0514, "mean_absolute_difference_as_percent_of_the_mean_size": 0.7, "mean_absolute_difference_in_changes_between_members_as_percent_of_their_mean_size": 13.0}}}, {"quantity": "the threshold at 0 K of dissociative attachment, with the electron on what remains, in eV", "methods_and_checks": ["A threshold is the least energy that an electron has to bring for the parts at rest, with no barrier or resonance calculated, and a negative one means that the step gives out energy. Single points in PySCF, in a triple-zeta basis with diffuse functions (quadruple zeta for CCSD(T)), on ωB97X-D3(BJ) structures, with a shared spin–orbit shift and, unless the value is vertical, zero-point energy. A member may never have been made. Each ion has the lowest form that any start reached. Other isomers weren't searched for, and may lie lower. Thresholds of attachment aren't checked against measurements."], "members": [{"member": "e⁻ + ZnMe(SH) → ZnMe⁻ + SH", "ωB97M-V": 2.91, "PBE0-D3(BJ)": 2.9, "r²SCAN-D4": 2.92, "B2GP-PLYP-D3(BJ)": 2.88, "CCSD(T)": 2.92}, {"member": "e⁻ + InMe(SH) → InMe⁻ + SH", "ωB97M-V": 1.73, "PBE0-D3(BJ)": 1.69, "r²SCAN-D4": 1.69, "B2GP-PLYP-D3(BJ)": 1.68, "CCSD(T)": 1.6}, {"member": "e⁻ + SiMe(SH) → SiMe⁻ + SH", "ωB97M-V": 3.15, "PBE0-D3(BJ)": 2.87, "r²SCAN-D4": 2.75, "B2GP-PLYP-D3(BJ)": 3.0, "CCSD(T)": 2.93}, {"member": "e⁻ + SeMe(SH) → SeMe⁻ + SH", "ωB97M-V": 0.71, "PBE0-D3(BJ)": 0.8, "r²SCAN-D4": 0.72, "B2GP-PLYP-D3(BJ)": 0.68, "CCSD(T)": 0.64}, {"member": "e⁻ + TeMe(SH) → TeMe⁻ + SH", "ωB97M-V": 0.56, "PBE0-D3(BJ)": 0.64, "r²SCAN-D4": 0.57, "B2GP-PLYP-D3(BJ)": 0.56, "CCSD(T)": 0.5}], "agreement": {"margin": 0.05, "all methods": {"on_each_member's_sign": {"agree": 5, "disagree": 0}, "on_each_pair's_order": {"agree": 9, "disagree": 1}}, "PBE0-D3(BJ) against ωB97M-V": {"on_each_member's_sign": {"agree": 5, "disagree": 0}, "on_each_pair's_order": {"agree": 9, "disagree": 0, "too_close_to_tell": 1}, "mean_difference": -0.032, "mean_absolute_difference_as_percent_of_the_mean_size": 5.5, "mean_absolute_difference_in_changes_between_members_as_percent_of_their_mean_size": 11.7}, "r²SCAN-D4 against ωB97M-V": {"on_each_member's_sign": {"agree": 5, "disagree": 0}, "on_each_pair's_order": {"agree": 9, "disagree": 1}, "mean_difference": -0.082, "mean_absolute_difference_as_percent_of_the_mean_size": 5.2, "mean_absolute_difference_in_changes_between_members_as_percent_of_their_mean_size": 11.8}, "B2GP-PLYP-D3(BJ) against ωB97M-V": {"on_each_member's_sign": {"agree": 5, "disagree": 0}, "on_each_pair's_order": {"agree": 10, "disagree": 0}, "mean_difference": -0.052, "mean_absolute_difference_as_percent_of_the_mean_size": 2.9, "mean_absolute_difference_in_changes_between_members_as_percent_of_their_mean_size": 4.3}, "CCSD(T) against ωB97M-V": {"on_each_member's_sign": {"agree": 5, "disagree": 0}, "on_each_pair's_order": {"agree": 9, "disagree": 0, "too_close_to_tell": 1}, "mean_difference": -0.094, "mean_absolute_difference_as_percent_of_the_mean_size": 5.4, "mean_absolute_difference_in_changes_between_members_as_percent_of_their_mean_size": 7.2}}}]}